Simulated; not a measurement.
{"formula": "SrMgZnF6", "space_group": "P-31c", "property": "point defect", "of": {"defect": "interstitial H"}, "method": {"name": "HSE06 supercell at one k-point, with the atoms held where r²SCAN left them after a search in PBEsol, and corrected for its size", "program": "VASP 6.6.1, with our DFT code for the band gap and the permittivities, and pydefect 0.10.1 for the correction", "known_error": "Hydrogen's levels were 0.09 eV from measured ones on average in eight semiconductors, though in wide gaps it came out deep where a shallow state is also seen."}, "notes": ["Charges from +1 to −1 were calculated, in a supercell of 72 atoms whose images lie 10.4 Å apart. There, at one mean-value k-point, away from Γ, VASP relaxed eleven defect structures with PBEsol, and then, with r²SCAN, the best at each charge that the defect held. A relaxation stops, often at its first step in the second functional, once it is predicted to gain under 4 meV more in the first or 8 meV in the second, and that gain is counted. One that runs out of steps may have up to 50 meV left. The size correction (after Kumagai and Oba) uses a static permittivity of 6.3 to 7.4 by axis.", "Only its likeliest places were calculated, so a lower one may have been missed. Only the nearest neighbours are listed, so longer bonds may be left out.", "The remaining notes are on the crystal's structure and ground state.", "The gap of a halide in r²SCAN is typically 25 to 35% too narrow, by our tests."], "caution": "Some of these results are doubtful; see the notes after them.", "structure": {"cell": {"a": 5.268, "c": 10.397}, "sites": [["Sr", "2b", 0, 0, 0], ["Mg", "2c", "1/3", "2/3", 0.25], ["Zn", "2d", "2/3", "1/3", 0.25], ["F", "12i", 0.0065, 0.3696, 0.1439]], "relaxed_in": "r²SCAN", "starting_structure": "a calculated one from the Alexandria database"}, "values": {"host_band_gap_eV": 7.86, "stable_charges": [1, -1], "transition_levels": [{"charges": "+1/-1", "above_valence_band_eV": 5.53, "below_conduction_band_eV": 2.33}]}, "ground_state": {"method": "r²SCAN", "program": "our DFT code", "energy_above_hull_meV_per_atom": 17, "magnetic_order": "none"}, "notes_on_the_results": {"notes": ["VASP then ran HSE06 on three of the defect's structures and on the perfect cell, with the atoms held. Those are the states that were stable in r²SCAN or might become so, and the hybrid hasn't tested any other charge. The valence-band top is the perfect cell's highest level, moved by r²SCAN's step from its k-point to the true top, and the gap of 7.9 eV is HSE06's by our DFT code.", "As the Fermi level rises through the gap, the defect's charge goes from +1 to −1. (+1/−1) lies 5.53 eV above the valence-band top and 2.33 eV below the conduction-band bottom. It takes more than one electron at once (negative U), and there the charge 0 lies 0.87 eV higher.", "Counting from the valence-band top, the study from r²SCAN's energies, in the same gap, has (+1/−1) at 5.36 eV.", "At a charge of +1, it has 2 F at 1.14 to 1.18 Å. At a charge of −1, it has 1 Zn at 1.56 Å, and one F atom has moved 1.2 Å away from it.", "At a charge of −1 at least one starting structure didn't settle, or rearranged the whole cell, and is left out.", "HSE06 often makes so wide a gap too narrow, by a few tenths of an eV or, in the widest, by over 2 eV, so levels may lie further from one edge or both than is given, and one just inside the true gap may be missed."]}, "run_times": {"this_property": ["Our DFT code, r²SCAN single point (18 atoms, 48 k-points): 7 s on 4 vCPUs (Intel Xeon).", "Our DFT code, HSE06 single point with band energies (18 atoms, 32 k-points, bands at 1 k-point): 26 s on 16 vCPUs (AMD EPYC).", "Our DFT code, r²SCAN single point with band energies (18 atoms, 75 k-points, bands at 4 k-points): 9 s on 4 vCPUs (Intel Xeon).", "Our DFT code, r²SCAN DFPT Γ-point phonons, permittivity and Born charges with their ground state (18 atoms, 48 k-points, further k-points of its own for the field's response): 34 s on 16 vCPUs (AMD EPYC).", "pydefect, finite-size charge corrections, 13 runs: 2 to 4 s each on 4 vCPUs (AMD EPYC), summing to 34 s.", "Its runs, timed or not, include those on the perfect crystal, and the semilocal search for the defect's structures."]}}